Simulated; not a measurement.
{"formula": "Y2O3", "space_group": "Ia-3", "property": "sound speeds, the Debye temperature, and rough estimates of the thermal conductivity", "method": {"name": "Christoffel's equation for sound, starting from the crystal as relaxed in r²SCAN+D3", "program": "dft", "run_in": "r²SCAN+D3", "by_quantity": ["Debye temperature, longitudinal speed of sound, transverse speed of sound: r²SCAN+D3, from the elastic constants"], "in_general": "The elastic constants, from strained cells in the ground state's own method, give the speeds and the Debye temperature. Cahill's model gives the conductivity of a glass, and Slack's formula a rough one for the crystal, with no scattering calculated and the anharmonicity guessed from Poisson's ratio. In our test on 51 measured crystals, with r²SCAN's elastic constants, Slack's was typically off by a factor of 2.6, either way. The ground state's own program gives the stresses. Our own scripts fit the elastic constants to them, and apply the published formulas."}, "values": {"longitudinal_sound_speed_of_a_polycrystal_in_km/s": 6.89, "shear_sound_speed_of_a_polycrystal_in_km/s": 3.62, "Debye_mean_of_the_sound_speeds_in_km/s": 4.04, "highest_sound_speed_in_any_direction_in_km/s": 7.05, "lowest_sound_speed_in_any_direction_in_km/s": 3.3, "acoustic_impedance_of_a_polycrystal_in_MRayl": 34.9, "Debye_temperature_from_the_elastic_constants_in_K": 490, "least_lattice_thermal_conductivity_at_300_K_by_Cahill's_model_in_W/(m_K)": 1.09, "lattice_thermal_conductivity_at_300_K_by_Slack's_formula_in_W/(m_K)": 3.4}, "structure": {"cell": {"a": 10.583}, "sites": [["Y", "8a", 0, 0, 0], ["Y", "24d", 0.2825, 0, 0.25], ["O", "48e", 0.0983, 0.1409, 0.6298]], "relaxed_in": "r²SCAN+D3", "starting_structure": "a measured one from the Crystallography Open Database"}, "notes_on_the_results": {"notes": ["Sound, from the elastic constants by the DFT code's r²SCAN+D3: in a polycrystal 6.89 km/s lengthwise and 3.62 in shear, from a bulk modulus of 152 GPa, a shear modulus of 66.3 GPa and a density of 5.06 g/cm³. Its acoustic impedance is 34.9 MRayl.", "The three waves' speeds in km/s are 6.67, 3.85 and 3.85 along a. Over all directions they range from 3.30 to 7.05.", "Debye temperature: 490 K, from a mean speed of 4.04 km/s, which is over the single crystal's directions and weights the slowest waves most.", "Cahill's model gives 1.09 W/(m K) at 300 K for the conductivity that its lattice would have as a glass, which is roughly the least that it could have.", "Slack's formula gives 3.4 W/(m K) at 300 K, for 40 atoms in the primitive cell and a Grüneisen parameter of 1.83, which is only guessed from Poisson's ratio, 0.31. No scattering of phonons was calculated."]}, "run_times": {"this_calculation": ["r²SCAN+D3 relaxation in a fixed cell for the elastic constants, 3 runs (40 atoms, 32 k-points): from 17 s (3 steps) to 64 s (5 steps) on 16 vCPUs (AMD EPYC), summing to 2.1 min."]}}